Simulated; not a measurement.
{"formula": "CuNbO3", "space_group": "C2/m", "property": "point defect", "of": {"defect": "Cu on Nb's site", "site": ["Nb", "4h", 0, 0.2015, 0.5]}, "method": {"name": "r²SCAN supercell at one k-point, searched from several starting structures in PBEsol, relaxed in VASP, given its energies by single points in our DFT code, corrected for its size, and set against HSE06's band edges", "program": "VASP 6.6.1 for the supercells' structures, with our DFT code for their energies, our DFT code for the band edges and the permittivity, and pydefect 0.10.1 for the correction", "known_error": "This sort of defect wasn't checked systematically, but donors' levels deeper than 0.1 eV were 0.4 eV from measured ones on average, and anion vacancies' 0.6 eV; formation energies were 0.5 eV off for Schottky and Frenkel pairs, nearly all in halides, and a like calculation of neutral oxygen vacancies was 0.8 eV off. All those tests but the oxygen vacancies' had VASP's energies for the supercells, and not our DFT code's. The cells weren't relaxed again in our DFT code, which would usually change the energies only slightly."}, "notes": ["Where Cu has a partly filled d or f shell, its levels are less sure, since r²SCAN misplaces such a shell.", "Only the nearest neighbours are listed, so longer bonds may be left out.", "The remaining notes are on the crystal's structure and ground state.", "r²SCAN binds monovalent Cu in oxides too weakly against divalent Cu and the metal, by about 0.1 eV for each Cu atom in our test against measurement. So it makes Cu₂O unstable against CuO and Cu, though the real one is stable.", "r²SCAN puts Cu's and Ag's filled d levels too high, so such a compound's gap is typically 0.8 to 1.5 eV too narrow, and can close."], "caution": "Some of these results are doubtful; see the notes after them.", "values": {"host_band_gap_eV": 2.21, "stable_charges": null, "transition_levels": [{"charges": "-1/-2", "above_valence_band_eV": null, "below_conduction_band_eV": null}, {"charges": "-2/-3", "above_valence_band_eV": null, "below_conduction_band_eV": null}], "formation_energy_with_fermi_level_at_valence_band_top_eV": {"-1": null, "-2": null, "-3": 4.49, "-4": 6.89}, "formation_energy_with_fermi_level_in_mid_gap_eV": 1.18, "growth_for_these_energies": {"favours_the_defect": "most", "chemical_potentials_from_elements_at_0_K_eV": {"Cu": 0.0, "Nb": -6.26}, "in_equilibrium_with": ["the phases into which the crystal would decompose, in its place", "solid CuO from the Materials Project", "solid Nb₂O₅ from the Materials Project"]}, "unpaired_electrons": {"-2": 0, "-3": 1}}, "structure": {"cell": {"a": 9.545, "b": 8.549, "c": 6.746, "beta": 90.47}, "sites": [["Cu", "4g", 0, 0.1536, 0], ["Cu", "4i", 0.2184, 0, 0.2057], ["Nb", "4h", 0, 0.2015, 0.5], ["Nb", "4i", 0.2519, 0, 0.7297], ["O", "4i", 0.1287, 0, 0.4435], ["O", "4i", 0.3161, 0, 0.9803], ["O", "8j", 0.0956, 0.1636, 0.761], ["O", "8j", 0.131, 0.3381, 0.3913]], "relaxed_in": "r²SCAN", "starting_structure": "a measured one from the Crystallography Open Database"}, "ground_state": {"method": "r²SCAN", "program": "our DFT code", "energy_above_hull_meV_per_atom": 32, "magnetic_order": "none"}, "notes_on_the_results": {"notes": ["Charges from −2 to −4 were calculated, in a supercell of 80 atoms whose images lie 10.9 Å apart. There, at one mean-value k-point, away from Γ, VASP relaxed eight defect structures with PBEsol, and then, with r²SCAN, the best at each charge that the defect held. A relaxation stops, often at its first step in the second functional, once it is predicted to gain under 4 meV more in the first or 8 meV in the second, and that gain is counted. One that runs out of steps may have up to 50 meV left. The size correction (after Kumagai and Oba) uses a static permittivity of 10 to 26 by axis. Of two sites it is on the one that is lowest at a charge of −4, by 0.54 eV in PBEsol. Its other charges were started only there, and on another site its levels may differ.", "Aligned by the mean electrostatic potential, HSE06's valence-band top lies 0.71 eV below r²SCAN's, and its conduction-band bottom 0.26 eV above r²SCAN's, whose gap is 1.24 eV with the supercell's settings. Unless it is said below, a deep level stays put while those edges move, so its depth changes by that edge's shift.", "The formation energies and levels are from single points in our DFT code with r²SCAN, at the same k-point, on the structures that VASP relaxed: the perfect cell's and the defect's at charges of −2, −3 and −4. The elements' energies are our DFT code's too, as the chemical potentials are. The structures, the spins, the orbitals that decide which states count, the band masses and the relaxation that follows a capture are VASP's. So are r²SCAN's own gap and band edges above.", "The level (−1/−2) isn't settled: at a charge of −1, its hole might trap itself in so polar a crystal, and no distortion that would trap it was calculated. It isn't known whether the defect can turn positive.", "At a charge of −3, with one unpaired electron and 64% of the atoms' spin on one Cu, it has 4 O at 1.90 to 2.00 Å, where Nb had 6 O at 1.87 to 2.15 Å (of which 2 O are now 2.37 Å away). At a charge of −2, it has 4 O at 1.87 to 1.92 Å, where Nb had 6 O at 1.87 to 2.15 Å (of which 2 O are now 2.39 Å away).", "These energies put the crystal 32 meV per atom above its competing phases of other formulas, so it is taken as level with them, which narrows the chemical potentials' range or fixes them.", "The following capture's numbers are only for information, and aren't settled, since the energy of one of its two charges isn't. At a charge of −2 the defect can capture an electron from the conduction-band bottom, which frees 1.50 eV. The atoms then move, by 1.5 amu^½ Å in mass-weighted distance, and give 0.44 eV to phonons, so the emission peaks at 1.06 eV. Of that relaxation, 0.23 eV is the correction for the cell's size, mostly for the ions' polarisation beyond it. The motion and its forces are only those within the cell. By the forces that set off that motion, the phonons' mean energy is 65 meV, and so the Huang–Rhys factor is 6.7. That makes the band 0.40 eV wide at half its height in the cold, and 0.43 eV at 300 K. The two states' parabolas cross 0.64 eV up, which is the classical barrier to capture without light. Any error in HSE06's gap passes into these energies. Stiff modes rule the phonons' mean energy, so the Huang–Rhys factor is a lower bound. The electron is taken from its band's edge, though by this method it first traps itself in this crystal, by perhaps 0.23 eV, which would lower the zero-phonon line by as much. In our tests in GaN, this method's emission peaks were 0.15 to 0.9 eV too low.", "This method gives each carrier all of its band edge's move from r²SCAN to HSE06, or none of it, though a carrier may really take a part. Carriers that several atoms near the defect share are given none, which may leave the calculated state too low at a charge of −2. So the energy at a charge of −2 turns on that, and isn't settled. That leaves the list of stable charges and the levels (0/−1), (−1/−2) and (−2/−3) unsettled.", "These further numbers aren't settled. With a calculated band mass of 15 free-electron masses, a hydrogen-like model would bind the hole at a charge of −1 by roughly 2.8 eV, though it doesn't hold for so tight an orbit.", "Whether a charge more positive than −1 is stable isn't known, since that turns on an energy that this method can't give.", "These numbers aren't settled, and are only for information. The charges that came out stable are 0, −1, −2 and −3. With the Fermi level at the valence-band top, the formation energy came out at 3.39 eV or less at a charge of 0, 3.53 eV or less at −1 and 3.78 eV at −2. A bound isn't a run's energy, but that of the next charge with a weakly bound carrier added. Counted from the valence-band top, the runs put the level (−2/−3) at 0.70 eV.", "O₂ is taken as no richer than at 1000 K and 1 bar, and all else is at 0 K. With the Fermi level less than 0.71 eV below the conduction-band bottom its energy is below zero, so it would form until it had pushed the Fermi level back."]}, "run_times": {"this_property": ["Our DFT code, r²SCAN single point, 5 runs: from 9 s (20 atoms, 36 k-points) to 46 s (80 atoms, 1 k-point, spin-polarised, charged cell) on 4 vCPUs, summing to 2.4 min.", "Our DFT code, HSE06 single point with band energies (20 atoms, 75 k-points, bands at 5 k-points): 4.6 min on 16 vCPUs (AMD EPYC).", "Our DFT code, r²SCAN single point with band energies (20 atoms, 72 k-points, bands at 4 k-points): 12 s on 4 vCPUs (AMD EPYC).", "Our DFT code, r²SCAN DFPT Γ-point phonons, permittivity and Born charges with their ground state (20 atoms, 96 k-points, further k-points of its own for the field's response): 1.8 min on 16 vCPUs (AMD EPYC).", "pydefect, finite-size charge corrections, 13 runs: 2 to 3 s each on 4 vCPUs, summing to 37 s.", "Its runs, timed or not, include those on the perfect crystal, and any on an element, but not those behind its hull of competing phases."]}}